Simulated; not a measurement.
{"formula": "Au2RhIn", "space_group": "I-4m2", "property": "optical response and colour of a metal", "method": {"name": "r²SCAN", "program": "dft", "known_error": "In our tests on 21 metals, its reflectance near 633 nm missed the measured one by 4 percentage points in the median, but by 19 to 28 in copper, TiN and AuAl₂, and in an earlier test by 38 in VN."}, "notes": ["The spectrum is that of independent particles, without local fields or spin–orbit coupling. The free electrons' damping isn't calculated, but taken as 0.1 eV. The transitions between bands are smeared by 0.1 eV, and their lifetimes, which would smooth peaks and dips, are left out.", "A reflectance is a flat surface's at normal incidence, and the colour is that of its mirror reflection in daylight. They and ε are means over polarisations. The film is free-standing and has that mean ε, and the sunlight is AM1.5G. The sphere is far smaller than the wavelength, and a value for a range is a mean over photon energy. The dip is the lowest clear local minimum from 390 to 750 nm, and its place is only rough.", "r²SCAN puts the filled d bands of Au too high, so any transitions from them begin too low, in a true metal by some tenths of an eV.", "The lowest plasmon is taken as the first energy at which ε₁ rises through zero with an ε₂ under 2, or under 5 if that zero is sharp."], "caution": "The crystal's structure or ground state is in some doubt; see the notes after the results.", "values": {"unscreened_plasma_energy_of_free_electrons_eV": 5.93, "least_unscreened_plasma_energy_over_polarisations_eV": 4.97, "polarisation_of_plasmon_and_onset": "along c", "lowest_plasmon_eV": null, "interband_onset_eV": null, "reflectance_percent": {"450 nm": 45, "550 nm": 50, "633 nm": 51, "650 nm": 51}, "permittivity_at_633_nm": {"ε1": -0.12, "ε2": 16}, "dip_in_reflectance": {"wavelength_nm": 450, "reflectance_percent": 45}, "interband_ε2": {"0.5 eV": 30, "0.75 eV": 22, "1 eV": 20, "1.25 eV": 20, "1.5 eV": 18, "2 eV": 15, "3 eV": 15, "5 eV": 7.7}, "plasmonic_quality_−ε1/ε2_at_633_nm": 0.01, "colour_CIELAB": {"L*": 76, "a*": 0, "b*": 4, "C*": 4}, "sunlight_absorbed_by_an_opaque_piece_percent": 41, "daylight_through_a_10_nm_film_percent": 29, "width_of_hyperbolic_range_eV": 0.0, "absorption_of_a_small_sphere_in_water_um2_per_um3": {"400 to 700 nm": 16, "700 to 1350 nm": 6.5}, "mean_interband_ε2_from_800_to_2500_nm": 22}, "structure": {"cell": {"a": 4.184, "c": 7.793}, "sites": [["Au", "2a", 0, 0, 0], ["Au", "2c", 0, 0.5, 0.25], ["Rh", "2b", 0, 0, 0.5], ["In", "2d", 0, 0.5, 0.75]], "relaxed_in": "r²SCAN", "starting_structure": "a calculated one from the Alexandria database"}, "ground_state": {"method": "r²SCAN", "program": "dft", "energy_above_hull_meV_per_atom": 75, "magnetic_order": "none"}, "notes_on_the_results": {"notes": ["The free electrons' plasma energy is 5.93 eV (5.0 across c and 7.5 along c). The plasmon is given for light polarised along c, where the crystal conducts best. That polarisation's ε₁ first rises through zero at 9.48 eV, but with an ε₂ of 2.6 that is too damped to count as a plasmon. With such a loss a zero counts only if its width is under a fifth of its energy, and this one's width is more than that energy. That polarisation has no plasmon up to 24 eV.", "Up to 8 eV, the mean ε₂ of the transitions between bands has local peaks of 35 at 0.6 eV and 17 at 3.2 eV. For light polarised along c, the ε₂ of the transitions between bands is already over 1 at 0.3 eV, the lowest energy that is looked at, so no onset is given.", "At 633 nm, by axis, ε is 2.8 + 16i across c and −6.0 + 16i along c. Depending on the polarisation, it reflects 47% across c and 59% along c, a contrast of 12 points.", "The absorption of a small sphere of it in water has no strong, clear peak between 0.5 and 5 eV, but rises to 65 μm² per μm³ by 5 eV. The sphere's plasmon needs ε₁ near −3.5 and a small ε₂.", "From 1.77 eV to 3.25 eV, ε₁ is negative for one polarisation and positive for another. But to count as hyperbolic it has to be larger in size than ε₂ in both, and no such range is 0.05 eV wide. Within that stretch it comes nearest at 3.04 eV, where ε is 4.9 + 17i across c and −2.6 + 12i along c.", "The remaining notes are on the crystal's structure and ground state.", "Another structure of this formula, one from Alexandria in space group P4/mmm, lies 58 meV per atom below the crystal."]}, "run_times": {"this_property": ["r²SCAN single point with independent-particle optics (4 atoms, 864 k-points, 62 bands, k·p interpolation between the k-points): 45 s on 4 vCPUs (Intel Xeon)."]}}